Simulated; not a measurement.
{"formula": "Au2PdAl", "space_group": "Cmcm", "property": "plasma frequency and Fermi velocity", "method": {"name": "r²SCAN", "program": "The DFT code and BoltzTraP2 26.3.1", "known_error": "In our tests on 28 metals, its plasma frequencies missed the measured ones by 13% in the median and were mostly too high, most of all in the magnets Fe and FeSn, at 1.7 and 2.6 times the measured."}, "notes": ["BoltzTraP2 interpolated the bands from 714 irreducible k-points. The sums over the Fermi surface are at 300 K, without spin–orbit coupling. The plasma frequency is Drude's, unscreened. All electrons are taken to have one mean free path λ, which isn't calculated. Correlations that make electrons heavier are left out."], "structure": {"cell": {"a": 3.013, "b": 11.323, "c": 7.594}, "sites": [["Au", "8f", 0, 0.1241, 0.058], ["Pd", "4c", 0, 0.4441, 0.25], ["Al", "4c", 0, 0.7659, 0.25]], "relaxed_in": "r²SCAN", "starting_structure": "a calculated one from the Alexandria database"}, "values": {"plasma_frequency_eV": 6.01, "rms_fermi_velocity_1e5_m_per_s": 8.7, "resistivity_times_mean_free_path_1e-16_ohm_m2": 12.3, "lowest_plasma_frequency_eV": 5.56, "highest_plasma_frequency_eV": 6.47, "resistivity_times_mean_free_path_along_best_axis_1e-16_ohm_m2": 11.4, "resistivity_times_mean_free_path_along_worst_axis_1e-16_ohm_m2": 14.7}, "ground_state": {"method": "r²SCAN", "program": "dft", "energy_above_hull_meV_per_atom": 67, "magnetic_order": "none"}, "notes_on_the_results": {"notes": ["The plasma frequency is 6.47 eV along c, 5.97 along a and 5.56 along b, with a root mean square of 6.01. On their own k-mesh, these sums have 0.30 states per eV and atom at the Fermi level.", "The resistivity times λ is 11.4 × 10⁻¹⁶ Ω m² along c, 11.5 along a and 14.7 along b, with a harmonic mean of 12.3.", "The remaining notes are on the crystal's structure and ground state.", "The crystal's relaxation began in space group P2_1/m with 8 atoms in the primitive cell, and ended within 0.03 Å of the higher symmetry of space group Cmcm.", "Another structure of this formula, one from Alexandria in space group Fmmm, lies 30 meV per atom below the crystal."]}, "run_times": {"this_property": ["r²SCAN single point with band energies (8 atoms, 432 k-points, bands at 120 k-points): 27 s on 4 vCPUs (Intel Xeon).", "r²SCAN single point with band energies, 4 runs (8 atoms, 432 k-points): from 15 s (bands at 306 k-points) to 25 s (bands at 714 k-points) on 16 vCPUs (Intel Xeon), summing to 76 s.", "BoltzTraP2, band interpolation and Boltzmann transport, 3 runs (8 atoms, 6 bands): from 6 s (120 irreducible k-points) to 11 s (714 irreducible k-points) on 4 vCPUs (AMD EPYC), summing to 26 s.", "Together these used 24 vCPU-minutes."]}}